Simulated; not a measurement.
{"formula": "AgMgVO4", "space_group": "Pnma", "property": "band gap under pressure", "method": {"name": "r²SCAN, from cells of slightly less and more volume with the shape and atoms relaxed, at 0 K", "program": "dft", "known_error": "In our tests of r²SCAN on nine mostly stiff crystals without moments, the gap's dE/d ln V was on average 1.0 eV from the measured one and its dE/dP 7 meV per GPa, though a soft crystal's error per GPa can be many times that."}, "notes": ["The remaining notes are on the crystal's structure and ground state.", "r²SCAN puts Cu's and Ag's filled d levels too high, so such a compound's gap is typically 0.8 to 1.5 eV too narrow, and can close."], "caution": "Some of these results are doubtful; see the notes after them.", "values": {"gap_slope_with_pressure_meV_per_GPa": 3.0, "gap_slope_with_log_volume_eV": -0.31, "least_direct_gap_slope_with_log_volume_eV": null, "hydrostatic_bulk_modulus_GPa": 106}, "structure": {"cell": {"a": 9.408, "b": 6.705, "c": 5.315}, "sites": [["Ag", "4c", 0.1507, 0.25, 0.4973], ["Mg", "4a", 0, 0, 0], ["V", "4c", 0.3218, 0.25, 0.023], ["O", "4c", 0.1348, 0.25, 0.0584], ["O", "4c", 0.3841, 0.25, 0.7141], ["O", "8d", 0.1144, 0.5516, 0.6833]], "relaxed_in": "r²SCAN", "starting_structure": "a calculated one from the Materials Project"}, "ground_state": {"method": "r²SCAN", "program": "dft", "energy_above_hull_meV_per_atom": 11, "band_gap_eV": 2.64, "magnetic_order": "none"}, "notes_on_the_results": {"notes": ["With 2% less and more volume (steps of 0.02 in ln V), and the shape and atoms relaxed, the pressure changes by +2.23 and −2.01 GPa, which is a bulk modulus of 106 GPa. Each 1% of volume changes a by 0.34%, b by 0.43% and c by 0.23%.", "The r²SCAN gap changes by +8 meV when squeezed and by −5 meV when stretched, so dE/d ln V is −0.31 eV and dE/dP is 3.0 meV per GPa.", "The least direct gap changes by −26 meV when squeezed and by +7 meV when stretched. Those make no single slope. The squeezed side alone gives a dE/d ln V of 1.30 eV and the stretched side 0.33, and neither counts as a result.", "A slope of under 1 eV in the volume is within the method's error, so even its sign is unsure."]}, "run_times": {"this_property": ["r²SCAN relaxation in a fixed cell, 6 runs (28 atoms, 120 k-points): from 19 s (2 steps) to 38 s (5 steps) on 16 vCPUs (AMD EPYC), summing to 2.5 min.", "r²SCAN single point with band energies, 3 runs (28 atoms, 36 k-points, bands at 51 k-points): 9 to 12 s each on 16 vCPUs (AMD EPYC), summing to 32 s.", "Together these used 48 vCPU-minutes."]}}